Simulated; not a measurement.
{"formula": "V2CoNiIr2Al2", "space_group": "P-4m2", "property": "magnetic ground state among collinear orders", "method": {"name": "r²SCAN", "program": "dft", "known_error": "On metals of V to Ni other than oxides and halides in our tests, it told rightly whether a magnet has a net moment or is an antiferromagnet in 82 of 96, made strong magnets' net moments 14% too large on average, and gave moments to 13 of 22 that have no magnetic order. Its competing phases and elements may have used any of our builds. Put on one zero, their energies agreed within 0.13 meV per atom in nine of ten, but about one magnetic run in fifty ended in another state."}, "notes": ["The moments are spins alone, and a site's is that within a sphere whose radius is about 0.4 of its atom's shortest bond.", "A label such as Ir2 counts that element's sites, in the structure's order.", "The values with spin–orbit coupling rest on a further run, with no atom moved and the spins started along c. All the others leave it out.", "The polarisation is averaged over about 0.1 eV.", "Moments that are too large can reverse the polarisation's sign, as they do in iron.", "r²SCAN puts the magnetic metals Cr, Fe and Co too low in energy beside many of their compounds, so one that has been made can seem unstable, most of all where that element is among its competing phases.", "In our tests r²SCAN made most magnetic metals' net moments too large, a few by over half. A weak moment can be several times too large, and even a large one may not be real."], "caution": "Some of these results are doubtful; see the notes after them.", "structure": {"cell": {"a": 4.142, "c": 6.044}, "sites": [["V", "2g", 0, 0.5, 0.2455], ["Co", "1a", 0, 0, 0], ["Ni", "1c", 0.5, 0.5, 0.5], ["Ir", "1b", 0.5, 0.5, 0], ["Ir", "1d", 0, 0, 0.5], ["Al", "2g", 0, 0.5, 0.7499]], "relaxed_in": "r²SCAN", "starting_structure": "a calculated one from the Open Quantum Materials Database"}, "values": {"magnetic_order": "ferromagnetic", "kind_of_order_is_decided_in_this_method": true, "net_moment_μB_per_formula_unit": 4.08, "magnetisation_T": 0.46, "site_moments_μB": {"V": 0.84, "Co": 1.62, "Ni": 0.71, "Ir2": 0.1}, "spin_polarisation_at_fermi_level_percent": 32, "with_spin_orbit": {"sizes_of_spin_moments_μB": {"V": 0.84, "Co": 1.62, "Ni": 0.71}, "net_spin_moment_μB_per_formula_unit": 4.1}, "without_it_on_the_same_k_points": {"sizes_of_spin_moments_μB": {"V": 0.86, "Co": 1.62, "Ni": 0.72}, "net_spin_moment_μB_per_formula_unit": 4.13}, "list_of_orders": [{"order": "parallel spins", "energy_meV_per_magnetic_atom": 0}, {"order": "spins opposed in none of the Co–V pairs at 2.55 Å, half of the Ni–V pairs at 2.58 Å, none of the Co–Co pairs at 4.14 Å, half of the Co–Ni pairs at 4.21 Å and half of the Ni–V pairs at 4.96 Å (0.2 to 0.9 μB on V)", "energy_meV_per_magnetic_atom": 40}, {"order": "spins opposed in 1/4 of the Co–V pairs at 2.55 Å, 1/4 of the Ni–V pairs at 2.58 Å, half of the Co–Co pairs at 4.14 Å, half of the Co–Ni pairs at 4.21 Å and 1/4 of the Ni–V pairs at 4.96 Å (0.6 μB on V)", "energy_meV_per_magnetic_atom": 43}, {"order": "Co opposed to Ni (spins opposed in none of the Co–Co pairs at 4.14 Å and all of the Co–Ni pairs at 4.21 Å) (no moment on V)", "energy_meV_per_magnetic_atom": 60}]}, "ground_state": {"method": "r²SCAN", "program": "dft", "energy_above_hull_meV_per_atom": 19}, "notes_on_the_results": {"notes": ["By their coarse meshes of k-points, the list's energies can be several meV off.", "This is the lowest state found from 11 collinear starts. The list's distances and energies, per V or Co or Ni atom, are from rougher runs with fewer k-points, on the structure relaxed from parallel spins. With the two compared states relaxed and with the full k-points, the best other state (spins opposed in none of the Co–V pairs at 2.55 Å, none of Ni–V at 2.58 Å, none of Co–Co at 4.14 Å, half of Co–Ni at 4.21 Å and all of Ni–V at 4.96 Å) lies 37 meV per V or Co or Ni atom higher. The list leaves out further states, from +51 up.", "The best other state has relaxed into a structure that differs from the ground state's by a strain of up to 1.7% and shifts of up to 0.02 Å. A start with parallel spins that is relaxed from there reaches no clearly lower form."]}}